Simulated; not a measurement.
{"formula": "KInBr3", "space_group": "P-3", "property": "electronic permittivity and Born charges", "method": {"name": "HSE06 perturbation theory, with the ions held, on the structure from r²SCAN+rVV10", "program": "dft", "known_error": "In our tests of HSE06 on 19 crystals without moments, the electronic permittivity was typically 2% from the measured one, and at worst 35% too low."}, "notes": ["The indices and the reflectance, at normal incidence, hold well below the gap and above the vibrations, and the polarisability is by Clausius and Mossotti's relation. A single permittivity is a mean over directions, and the single index and the reflectance follow from the mean electronic permittivity. The principal indices are listed lowest first, and the birefringence is their spread.", "Tensors have x along a and y in the plane of a and b, and a Born tensor is that of the atom at its site's listed position, with a row for each direction of the field. An element's sites are numbered in the structure's order.", "The structure's stability wasn't tested in HSE06.", "The remaining notes are on the crystal's structure and ground state.", "The gap of a halide in r²SCAN+rVV10 is typically 25 to 35% too narrow, by our tests."], "values": {"electronic_permittivity": 3.37, "refractive_index": 1.84, "principal_refractive_indices": [1.808, 1.808, 1.89], "birefringence": 0.082, "reflectance_below_the_gap": 0.087, "electronic_polarisability_Å3_per_formula_unit": 17.6, "electronic_permittivity_tensor": [[3.27, 0, 0], [0, 3.27, 0], [0, 0, 3.57]], "born_charges_e": [{"site": "K1", "mean": 1.28, "tensor": [[1.45, 0.15, 0], [-0.15, 1.45, 0], [0, 0, 0.96]]}, {"site": "K2", "mean": 1.26, "tensor": [[1.11, -0.07, 0], [0.07, 1.11, 0], [0, 0, 1.56]]}, {"site": "In1", "mean": 2.36, "tensor": [[2.32, -0.12, 0], [0.12, 2.32, 0], [0, 0, 2.44]]}, {"site": "In2", "mean": 2.39, "tensor": [[2.56, 0.14, 0], [-0.14, 2.56, 0], [0, 0, 2.05]]}, {"site": "Br1", "mean": -1.25, "tensor": [[-1.25, -0.48, 0.23], [-0.38, -1.43, 0.5], [0.23, 0.55, -1.08]]}, {"site": "Br2", "mean": -1.18, "tensor": [[-0.89, -0.22, -0.14], [-0.26, -1.4, -0.33], [-0.19, -0.45, -1.26]]}]}, "structure": {"cell": {"a": 8.469, "c": 10.733}, "sites": [["K", "2c", 0, 0, 0.2379], ["K", "2d", "1/3", "2/3", 0.3714], ["In", "2d", "1/3", "2/3", 0.7428], ["In", "2d", "1/3", "2/3", 0.997], ["Br", "6g", 0.086, 0.3898, 0.1243], ["Br", "6g", 0.0956, 0.3811, 0.6193]], "relaxed_in": "r²SCAN+rVV10", "starting_structure": "a calculated one from the Materials Project"}, "ground_state": {"method": "r²SCAN+rVV10", "program": "dft", "energy_above_hull_meV_per_atom": 0, "magnetic_order": "none"}, "run_times": {"this_property": ["HSE06 single point (20 atoms, 9 k-points): 16 s on 16 vCPUs (AMD EPYC).", "HSE06 DFPT permittivity and Born charges with their ground state (20 atoms, 9 k-points, further k-points of its own for the field's response): 55 s on 32 vCPUs (AMD EPYC).", "Together these used 34 vCPU-minutes."]}}